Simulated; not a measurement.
{"formula": "LaLuO3", "space_group": "Pnma", "property": "refractive index and optical absorption", "method": {"name": "r²SCAN by independent particles, moved to HSE06's gap, without excitons, local fields, phonons or spin–orbit coupling", "program": "dft", "known_error": "In our tests on 54 crystals with direct gaps over 1.2 eV, it missed the refractive index measured below the gap by 3% on average, while Abbe numbers were about a quarter too high, and absorption near the edge was often only half the measured."}, "notes": ["r²SCAN misplaces the f levels of La, so the transitions from or to them are unreliable.", "r²SCAN puts lutetium's filled 4f level too high, so it may form the valence top here or mix into it, where a real crystal's doesn't.", "The onsets share the error of HSE06's gap. In our tests on 19 crystals other than halides to which it gave over 6 eV, HSE06 missed the measured gap, mostly an edge of absorption, by 0.65 eV on average, and was usually too narrow.", "The remaining notes are on the crystal's structure and ground state.", "The gap in r²SCAN is typically 20 to 30% too narrow, by our tests."], "values": {"refractive_index_at_long_wavelengths": 1.98, "electronic_permittivity": 3.92, "refractive_index_at_589_nm": 2.01, "refractive_index_at_589_nm_by_polarisation": {"along a": 2.01, "along b": 1.99, "along c": 2.03}, "birefringence_at_long_wavelengths": 0.041, "birefringence_at_589_nm": 0.043, "abbe_number": 49, "onset_of_direct_absorption_at_1_per_μm_eV": 6.44, "onset_above_band_gap_eV": 0.08, "onset_of_direct_absorption_at_10_per_μm_eV": 6.68, "direct_absorption_at_589_nm_per_μm": 0, "efficiency_of_an_ideal_solar_cell_0.5_μm_thick_by_direct_absorption_percent": 0.0}, "structure": {"cell": {"a": 6.007, "b": 8.373, "c": 5.819}, "sites": [["La", "4c", 0.049, 0.25, 0.4856], ["Lu", "4a", 0, 0, 0], ["O", "4c", 0.4496, 0.25, 0.6199], ["O", "8d", 0.1964, 0.5637, 0.6947]], "relaxed_in": "r²SCAN", "starting_structure": "a calculated one from the Materials Project"}, "measured": ["The measured optical gap is 5.6 eV, at an unstated temperature, on a single crystal, taken here to be of the form with space group Pnma (quoted by Liu et al., Applied Physics Letters, 2010).", "A measured optical gap includes the effect of vibrations, which usually narrow it, by as much as 1 eV in the widest gaps. The exciton's binding lowers it too, and only some calculations include that. It can lie above a calculated one where the gap is indirect or forbidden, or where it is read from a Tauc plot, which depends on the kind of transition that is assumed."], "ground_state": {"method": "r²SCAN", "program": "dft", "energy_above_hull_meV_per_atom": 0, "magnetic_order": "none"}, "notes_on_the_results": {"notes": ["Every transition is moved up by 1.71 eV, which makes the least direct gap 6.36 eV, as in HSE06. That is also its band gap.", "The transition across r²SCAN's least direct gap, at Γ, is weak: its Kane energy 2|p|²/m is 0.51 eV, as a mean over polarisations (1.4 along a, 0.16 along b and 0.00 along c). That is summed over the 2 transitions within about 0.03 eV of the lowest. The first transition at that point whose mean Kane energy is 1 eV or more lies 0.22 eV higher.", "Some polarisation reaches 1 per μm at 6.38 eV, and at 6.55 eV all of them do, a spread of 0.17 eV. By axis, it is first reached at 6.38 eV along a, 6.50 eV along b and 6.55 eV along c.", "Up to 13 eV, the mean ε₂, smoothed, has peaks of 3.8 at 7.3 eV and 6.8 at 9.9 eV."]}, "run_times": {"this_property": ["HSE06 single point with band energies (20 atoms, 24 k-points, bands at 1 k-point): 78 s on 16 vCPUs (AMD EPYC).", "r²SCAN single point with independent-particle optics, 2 runs (20 atoms, 72 k-points): 26 s (1 k-point for the optics, 107 empty bands) and 7.0 min (130 empty bands) on 4 vCPUs (AMD EPYC).", "Together these used 50 vCPU-minutes."]}}